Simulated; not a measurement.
{"formula": "LaY3", "space_group": "P6_3/mmc", "property": "magnetic moments under pressure", "method": {"name": "r²SCAN, from cells of slightly less and more volume with the shape and atoms relaxed, at 0 K", "program": "dft", "known_error": "In our tests of r²SCAN on three strongly magnetic metals, the net moment's fall with pressure was within 12% of the measured one in two of them, but three times too small in YFe₂, and in 29 crystals whose d ln m/d ln V was 1 or more, another meta-GGA found no magnetic order in half, and typically differed by a factor of two in the rest."}, "notes": ["The remaining notes are on the crystal's structure and ground state.", "r²SCAN can give a metal moments that are too large, or that the real one lacks, and can choose the wrong order."], "caution": "The crystal's structure or ground state is in some doubt; see the notes after the results.", "structure": {"cell": {"a": 7.411, "c": 5.933}, "sites": [["La", "2c", "1/3", "2/3", 0.25], ["Y", "6h", 0.8368, 0.6736, 0.25]], "relaxed_in": "r²SCAN", "starting_structure": "a calculated one from the Alexandria database"}, "values": {"log_moment_slope_with_log_volume": 0.66, "hydrostatic_bulk_modulus_GPa": 35.7}, "ground_state": {"method": "r²SCAN", "program": "dft", "energy_above_hull_meV_per_atom": 26, "magnetic_order": "ferromagnetic", "kind_of_order_is_decided_in_this_method": false}, "notes_on_the_results": {"notes": ["With 2% less and more volume (steps of 0.02 in ln V), and the shape and atoms relaxed, in the same magnetic order, the pressure changes by +0.73 and −0.70 GPa, which is a bulk modulus of 35.7 GPa. Each 1% of volume changes a by 0.33% and c by 0.34%.", "The integral of the spin density's size, which is 0.71 μB per atom, changes by −1.43% when squeezed and by +1.19% when stretched, so d ln m/d ln V is 0.66. The net moment changes by −0.039 and +0.031 μB per formula unit.", "The remaining notes are on the crystal's structure and ground state.", "Learned potentials relaxed some other structures of this formula and put them higher, and DFT didn't calculate them, so one may still be lower.", "The magnetic order is undecided, since the lowest states are too close to rank with confidence."]}, "run_times": {"this_property": ["r²SCAN relaxation in a fixed cell, 5 runs (8 atoms, 441 k-points, spin-polarised): from 15 s (1 step) to 56 s (2 steps) on 16 vCPUs, summing to 2.1 min."]}}